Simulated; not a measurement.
{"material": "amorphous In₂₇Zn₂₇Al₂₅Sn₂₁ oxide", "family": "amorphous oxide semiconductors", "design": {"base": "Zn", "second": "Sn", "second_percent": 21, "third": "In", "third_percent": 27, "fourth": "Al", "fourth_percent": 25}, "nominal_atomic_percent": {"Al": 10.12, "In": 10.93, "O": 59.51, "Sn": 8.5, "Zn": 10.93}, "method": "One cell of this glass, which learned potentials quenched from the melt and DFT then relaxed. One cell's values scatter about the glass's. Springs kept the hot anions from pairing. So fast a quench leaves more disorder than a real glass has, and the composition may really crystallise or unmix. VASP then calculated the cells in r²SCAN+rVV10 at one k-point, without spin. A cell counts as relaxed if no force is over 0.15 eV/Å. A learned potential proposes how the ions follow a strain or a field, and directions in which it slides are pinned. That can leave one cell's modulus a fifth too high. The moduli are Voigt's averages, an upper bound. Neighbours are counted within 1.32 times the cation's usual distance to its three nearest anions, and their means are over the cations. The mean bond length averages each kind of bond's median. The formation energy is from the elements' crystals and molecules, whose runs had their own cutoff and k-meshes, with no correction. The electrons' responses are plain r²SCAN's. The spectrum is of independent electrons on a finer mesh, with the empty bands raised by HSE06's shift. Tauc's line is fitted where α is 30,000 to 200,000 per cm, and no gap is given where it ends well below the cells' lowest transitions. The index is at 633 nm, from ε∞ in a finite field, with that spectrum's dispersion.", "check_against_measurements": {"summary": "Against measurements on dense films and bulk glasses of oxides and oxynitrides, this method's mean error, and its root-mean-square error in a change, were: density 1% low and 5% (45 cases); Young's modulus 18% low and 21% (29 cases); index 1% high and 3% (34 cases); dielectric constant κ 3% low and 37% (76 cases); Tauc gap 13% low and 23% (31 cases, and 1 with no value). Over amorphous materials of all sorts, they were 1% high and 2% for 50 bond lengths, and 1% high and 13% for 53 coordination numbers. No formation energy or thermal conductivity was compared.", "properties": {"density": {"bar": "met", "least_change_taken_as_resolved": "12%"}, "Young's modulus": {"bar": "missed, with an error in a change of 21% (23% among films), against a bar of 11% and 64% for predicting no change", "least_change_taken_as_resolved": "26%"}, "refractive index": {"bar": "missed, with an error in a change of 4.1% among films, against a bar of 3.5% and 19% for predicting no change", "least_change_taken_as_resolved": "7%"}, "dielectric constant κ": {"bar": "missed, with an error in a change of 37% (45% among films), against a bar of 15% and 90% for predicting no change", "least_change_taken_as_resolved": "57%"}, "mean bond length": {"bar": "missed, with an error in a change of 2.7% among films, against a bar of 2% and 22% for predicting no change", "least_change_taken_as_resolved": "4%"}, "mean coordination number": {"bar": "missed, with an error in a change of 13% (15% among films), against a bar of 10% and 69% for predicting no change", "least_change_taken_as_resolved": "17%"}}}, "atoms_in_the_cell": {"Al": 11, "In": 11, "O": 60, "Sn": 8, "Zn": 11}, "density_g_per_cm3": 5.529, "youngs_modulus_gpa": 111.984, "mean_coordination": 4.854, "mean_bond_length_angstrom": 2.004, "formation_energy_ev_per_atom": -2.125, "bulk_modulus_gpa": 99.07, "shear_modulus_gpa": 42.69, "failures": [], "structure_from_the_learned_potential": {"cubic_cell_side_angstrom": 10.817, "positions_angstrom": {"Al": [[0.267, 0.248, 9.779], [7.211, 8.84, 2.864], [0.799, 1.879, 1.493], [0.045, 8.566, 3.927], [2.606, 5.84, 8.221], [5.129, 9.784, 0.631], [2.876, 8.628, 4.123], [3.118, 3.526, 1.233], [9.559, 10.668, 3.094], [6.989, 5.825, 5.75], [8.242, 10.169, 0.287]], "In": [[1.966, 3.123, 5.443], [3.574, 6.748, 0.547], [8.78, 5.626, 8.548], [3.744, 0.943, 3.139], [5.479, 3.835, 3.587], [5.524, 6.427, 8.335], [8.759, 8.898, 6.325], [4.717, 1.811, 10.293], [6.718, 0.807, 5.276], [7.193, 7.356, 0.451], [1.888, 9.564, 1.072]], "O": [[2.066, 7.539, 7.971], [10.614, 6.829, 3.994], [3.167, 9.755, 2.806], [1.605, 5.233, 5.907], [8.405, 1.212, 4.06], [7.057, 7.502, 6.265], [5.72, 1.748, 3.553], [1.275, 0.59, 0.402], [5.079, 8.578, 7.96], [5.682, 5.979, 0.73], [7.221, 10.193, 6.89], [10.337, 6.69, 9.598], [2.674, 6.926, 3.544], [9.845, 4.387, 7.179], [8.011, 7.285, 2.53], [2.872, 2.778, 7.323], [7.45, 2.185, 0.637], [4.064, 7.959, 5.248], [5.755, 3.482, 9.619], [0.203, 1.782, 8.903], [0.742, 9.37, 9.829], [9.871, 7.119, 6.891], [3.762, 8.942, 10.678], [1.385, 9.137, 4.898], [2.934, 2.77, 10.494], [10.711, 3.086, 0.53], [8.334, 2.288, 8.387], [10.558, 1.244, 2.718], [4.863, 3.514, 1.566], [10.329, 5.84, 1.467], [6.605, 10.102, 10.438], [8.394, 4.465, 10.333], [5.905, 8.643, 1.696], [4.856, 0.646, 8.633], [3.458, 4.108, 4.229], [4.796, 10.633, 5.624], [5.622, 5.58, 4.687], [2.349, 5.074, 1.209], [6.706, 9.468, 4.367], [5.717, 2.248, 6.421], [7.427, 4.302, 2.446], [0.216, 1.813, 5.823], [8.078, 10.311, 2.082], [10.421, 4.221, 3.958], [8.836, 8.571, 0.127], [2.308, 2.36, 2.296], [9.416, 0.455, 10.46], [3.844, 6.117, 9.473], [2.841, 1.291, 4.996], [1.622, 7.536, 1.013], [1.421, 4.819, 9.002], [2.485, 10.605, 7.533], [7.282, 6.958, 9.241], [4.659, 0.564, 1.151], [6.931, 5.038, 7.327], [3.957, 5.696, 7.027], [8.452, 5.528, 4.899], [9.477, 9.501, 4.477], [10.386, 9.749, 7.389], [10.792, 9.359, 2.343]], "Sn": [[10.43, 5.526, 5.641], [6.575, 4.145, 0.516], [3.552, 5.92, 5.1], [5.631, 8.886, 6.008], [9.104, 2.493, 10.231], [3.904, 1.132, 6.871], [0.23, 8.096, 8.357], [9.004, 5.538, 2.95]], "Zn": [[10.444, 7.678, 0.598], [9.972, 2.422, 7.326], [1.811, 2.927, 8.931], [6.616, 3.122, 7.88], [1.243, 6.131, 2.505], [9.992, 2.38, 4.235], [0.545, 4.979, 10.72], [1.052, 10.693, 6.208], [7.315, 1.551, 2.409], [6.286, 10.165, 8.571], [3.24, 9.11, 8.55]]}}, "structure_relaxed_by_dft": {"cubic_cell_side_angstrom": 10.795, "positions_angstrom": {"Al": [[0.266, 0.248, 9.744], [7.181, 8.813, 2.864], [0.792, 1.879, 1.486], [0.045, 8.548, 3.921], [2.595, 5.828, 8.197], [5.107, 9.761, 0.636], [2.881, 8.603, 4.116], [3.117, 3.514, 1.232], [9.531, 10.646, 3.09], [6.979, 5.813, 5.739], [8.225, 10.153, 0.285]], "In": [[1.935, 3.115, 5.4], [3.568, 6.733, 0.566], [8.766, 5.621, 8.524], [3.731, 0.937, 3.133], [5.475, 3.813, 3.6], [5.509, 6.394, 8.345], [8.744, 8.898, 6.323], [4.746, 1.811, 10.278], [6.7, 0.811, 5.265], [7.196, 7.332, 0.447], [1.88, 9.547, 1.061]], "O": [[2.059, 7.525, 7.929], [10.583, 6.815, 3.999], [3.164, 9.725, 2.796], [1.613, 5.233, 5.904], [8.384, 1.208, 4.047], [7.062, 7.492, 6.232], [5.707, 1.732, 3.543], [1.27, 0.596, 0.393], [5.074, 8.55, 7.955], [5.673, 5.969, 0.715], [7.207, 10.186, 6.883], [10.319, 6.671, 9.588], [2.679, 6.902, 3.533], [9.829, 4.366, 7.167], [7.994, 7.266, 2.533], [2.848, 2.789, 7.281], [7.423, 2.175, 0.615], [4.064, 7.936, 5.24], [5.738, 3.508, 9.59], [0.192, 1.793, 8.887], [0.754, 9.351, 9.809], [9.844, 7.105, 6.883], [3.744, 8.933, 10.65], [1.388, 9.107, 4.894], [2.952, 2.759, 10.468], [10.68, 3.089, 0.536], [8.302, 2.277, 8.36], [10.526, 1.236, 2.701], [4.861, 3.508, 1.571], [10.299, 5.822, 1.47], [6.584, 10.094, 10.428], [8.383, 4.463, 10.308], [5.882, 8.61, 1.692], [4.86, 0.669, 8.599], [3.451, 4.089, 4.216], [4.777, 10.611, 5.622], [5.616, 5.575, 4.67], [2.343, 5.058, 1.211], [6.686, 9.46, 4.361], [5.69, 2.276, 6.372], [7.42, 4.28, 2.448], [0.204, 1.786, 5.795], [8.053, 10.28, 2.079], [10.444, 4.209, 3.957], [8.824, 8.559, 0.112], [2.296, 2.358, 2.295], [9.397, 0.454, 10.432], [3.816, 6.116, 9.464], [2.813, 1.277, 4.979], [1.621, 7.516, 1.019], [1.409, 4.809, 8.97], [2.473, 10.596, 7.536], [7.275, 6.959, 9.214], [4.648, 0.565, 1.16], [6.922, 5.033, 7.317], [3.961, 5.675, 7.019], [8.439, 5.474, 4.897], [9.464, 9.491, 4.478], [10.362, 9.741, 7.393], [10.76, 9.336, 2.336]], "Sn": [[10.418, 5.514, 5.643], [6.569, 4.14, 0.518], [3.547, 5.897, 5.095], [5.621, 8.867, 6.008], [9.093, 2.492, 10.191], [3.887, 1.144, 6.853], [0.23, 8.075, 8.346], [8.989, 5.518, 2.952]], "Zn": [[10.424, 7.668, 0.617], [9.94, 2.393, 7.291], [1.821, 2.92, 8.913], [6.589, 3.118, 7.85], [1.237, 6.095, 2.509], [9.951, 2.38, 4.214], [0.544, 4.975, 10.693], [1.059, 10.684, 6.186], [7.285, 1.534, 2.387], [6.274, 10.14, 8.561], [3.232, 9.091, 8.542]]}}, "run_times": ["melt and quench on the learned potential PET-MAD-S 1.6 (with VASP's single points, to correct its pressure), 6 runs (99 to 104 atoms): 2,443 to 4,359 s each on 16 vCPUs (AMD EPYC).", "r²SCAN+rVV10 relaxation in VASP, 6 runs (99 to 104 atoms): 941 to 4,654 s each on 16 vCPUs (AMD EPYC).", "r²SCAN response to a field in VASP, 4 runs (99 to 104 atoms): 1,903 to 4,257 s each on 16 vCPUs (AMD EPYC).", "r²SCAN+rVV10 force constants in VASP, 4 runs (99 to 104 atoms): 1,683 to 2,133 s each on 16 vCPUs (AMD EPYC).", "r²SCAN+rVV10 elastic constants in VASP, 6 runs (99 to 104 atoms): 2,830 to 4,635 s each on 16 vCPUs (AMD EPYC).", "HSE06 levels in VASP, 4 runs (99 to 104 atoms): 245 to 368 s each on 16 vCPUs (AMD EPYC, Intel Xeon).", "r²SCAN optical spectrum in VASP, 4 runs (99 to 104 atoms): 1,367 to 2,274 s each on 16 vCPUs (AMD EPYC, Intel Xeon)."]}